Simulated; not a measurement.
{"subject": "SiGe with In on 1.56% of the Si sites (3.7×10²⁰ cm⁻³)", "series": ["Dopants on 1.56% of the Si sites of SiGe (3.7×10²⁰ cm⁻³)", "In on Si in SiGe"], "host": {"name": "SiGe", "space_group": "F-43m", "conventional_vectors_ang": {"a": [5.547, 0.0, 0.0], "b": [0.0, 5.547, 0.0], "c": [0.0, 0.0, 5.547]}, "about": "Its lattice was relaxed beforehand in our DFT code, with r²SCAN. It's an ordered model of an alloy whose real crystals are usually disordered.", "conduction_edge_at": "0.83 of the way from Γ to X", "valence_edge_at": "Γ"}, "cell": {"about": "One neutral dopant in a periodic cell with the undoped lattice, so the dopants form an ordered array, all of them substitutional, with no pairs, clusters or compensating defects. It doesn't show whether so much can be dissolved, or how much of it would be active in a real sample. In particular, one neutral dopant can't form a negative DX centre by taking another's electron.", "formula": "Ge64Si63In", "nearest_dopants_apart_ang": 15.7, "vectors_ang": [[0.0, 11.094, 11.094], [11.094, 0.0, 11.094], [11.094, 11.094, 0.0]]}, "structure": {"method": "r²SCAN in VASP 6.6.1 (our patched build), on a k-mesh of 3×3×3, through Γ, with our own optimiser. PBEsol first relaxed 6 starts with no symmetry in a cell of 64 atoms: the dopant on its site, with its neighbours moved out or in, with a bond broken in either of two ways, and shaken. r²SCAN then relaxed the lowest few there, each with the symmetry that it nearly had, and the best once more with no symmetry and a bond stretched. The lowest, and up to three others that might be lower at this concentration, were then relaxed in this cell. A form with less symmetry is taken only if it's lower by about 0.03 eV. In r²SCAN, a dopant whose valence differs from the replaced atom's began with a moment, and unless one is given lost it, or was lower without it. A hybrid's own relaxation, which wasn't run, might trap a carrier that this leaves free.", "site": "Si site, beside 4 Ge", "point_group": "-43m", "keeps_the_site's_symmetry": true, "dopant's_move_ang": 0.0, "bonds_ang": ["Ge 2.548", "Ge 2.548", "Ge 2.548", "Ge 2.548"], "the_replaced_atom's_bonds_ang": ["Ge 2.402", "Ge 2.402", "Ge 2.402", "Ge 2.402"], "atoms_near_the_dopant_ang": ["In 0.000 0.000 0.000", "Ge 1.471 -1.471 1.471", "Ge 1.471 1.471 -1.471", "Ge -1.471 -1.471 -1.471", "Ge -1.471 1.471 1.471", "Si 2.794 2.794 -0.015", "Si -2.794 -2.794 -0.015", "Si 2.794 -0.015 2.794", "Si 0.015 -2.794 2.794", "Si -2.794 -0.015 -2.794", "Si 0.015 2.794 -2.794", "Si -0.015 2.794 2.794", "Si -2.794 0.015 2.794", "Si -2.794 2.794 0.015", "Si -0.015 -2.794 -2.794", "Si 2.794 0.015 -2.794", "Si 2.794 -2.794 0.015"]}, "lattice_strain": {"method": "r²SCAN in VASP 6.6.1 (our patched build): the doped cell's stress, less the undoped cell's and corrected for the plane waves' cutoff and the forces left on its atoms, over the host's stiffness. This is the strain that would free the cell, to first order, averaged over the dopant's orientations. It includes the free carriers' own effect. The bands below are at the undoped lattice, and the gap's further change is the undoped host's under this strain, in r²SCAN.", "known_error": "Against measured lattices, for 17 dopants in Si, Ge, diamond, GaAs, GaSb and two oxides, the median error in the strain over the dopants' density was 0.25 Å³, or 9%, with every sign right, which passed our check. In those oxides, Nb's in SrTiO₃ was 1% too large, and Sn's in In₂O₃ 37% too small. It has no layered host.", "mean_linear_strain_percent": 0.148, "linear_strain_over_the_dopants'_density_ang3": 4.04, "gap's_further_change_eV": 0.007}, "bands": {"method": "Each method is a self-consistent run in VASP 6.6.1 (our patched build) on the structure above, with a Gaussian smearing of 0.08 eV and no spin–orbit coupling. Our own script unfolds its orbitals by projecting them on the host's Bloch states. A doped cell's band edge is where most of the weight of the host's edge state has gone, so the dopant's own states may lie in the gap beyond it. Where the dopant splits degenerate states, an edge or valley is the mean of those that fold onto one k-point of the cell. Changes are from the same cell with no dopant, and an edge's own shift is against the mean potential at the cores of the host's atoms beyond the dopant's neighbours. A share on an atom is that of the weight within all the atoms' spheres. Carriers count as free where over half of their orbital (or 35%, if that gives a whole number of them) lies on the host's few states nearest the edge, or nearly all on its nearest dozen, and the edge itself holds some. Two filled orbitals that share one such state evenly count as one. The plane waves reach 330 eV, with the PAW files Ge_GW, In_d_GW and Si_GW. The undoped host's Fermi surface for that many carriers comes from fine k-meshes of its primitive cell, in the same method, at 0 K, and gives the rigid bands' values. The unfolded band's shift and slope at 4 pairs of k-points then give the values with the dopant, and those with the same carriers in a uniform background in its place. Those points lie away from the array's Bragg planes, on HSE06's surface for the nearest of 0.5, 1, 2 or 3 carriers in the cell. An ordered array also slows an orbital just by mixing in the host's states that it folds nearby, as a random alloy wouldn't. So the slope is divided by that which the same mixture of up to 14 of the nearest would have in the rigid bands. The Fermi level and the edges keep the array's repulsion between those states, except among nearly level ones, whose mean is taken. The optical mass is ne²/ε₀ωp², with ωp unscreened, so a measured plasma edge lies lower by about √ε∞. It has no enhancement by phonons. None of these functionals has the carriers' dynamical screening, which narrows a real doped crystal's gap, and only the hybrid has part of their exchange.", "known_error": "The masses missed our check against measured plasma energies: for 10 pairs of host and dopant, HSE06's median error was 32%, and the meta-GGAs' 19 to 34%. In HSE06, Mo in In₂O₃ got no mass, and counts as a miss. P in Ge was within 1%, Sn in In₂O₃ about 10% too light, C in GaAs 45% too heavy, and Nb in SrTiO₃ 65% too light. Two labs' masses for Al in ZnO themselves differ by a factor of 1.8. The rise of the absorption edge, or of the Fermi level over the valence edge, missed our check: for 10 donors in oxides and GaN, HSE06's was always above the measured one, by a median of 0.24 eV, or 82%, and the meta-GGAs' by 0.23 to 0.29 eV. It had the right order in 39 of the 41 pairs of one lab's samples that differ by over 0.05 eV. The gap's narrowing by carriers missed our check: for Si in β-Ga₂O₃ and Zn in GaAs, HSE06 gave only about 12% of that inferred from measurements, and the meta-GGAs about 5%. In our tests on F in ZnO and Al in Si, a cutoff of 620 eV with finer grids moved the meta-GGAs' change of gap, Fermi level and mass by at most 1%. For Al in 54 atoms of Si, a finer k-mesh moved HSE06's by 3%, 1% and under 1%. The array's shape matters. For 147 dopants in two shapes of cell, scaled to one concentration, r²SCAN's change of gap differed by a median of 0.012 eV (28% of it), and for one in ten by over 0.04 eV, or more than its own size. Between two shapes of cell, for 120 donors and acceptors in r²SCAN, the dopant's effect on the Fermi level differed by a median of 0.006 eV (2% of its depth), and for one in ten by over 0.04 eV (9%). Its effect on the mass differed by under 4% of the mass for nine in ten.", "r²SCAN, a meta-GGA": {"k_mesh": "5×5×5, through Γ", "spin": "It was run without spin.", "outcome": "Each dopant gives 1 free hole to the host's valence band, or 3.7×10²⁰ cm⁻³.", "undoped_gap_eV": 0.774, "gap_change_eV": -0.085, "conduction_edge": {"shift_eV": 0.025, "weight_kept_percent": 99, "on_the_dopant_percent": 0.5}, "valence_edge": {"shift_eV": 0.111, "weight_kept_percent": 87, "on_the_dopant_percent": 4.4, "split_between": [{"shift_eV": -0.463, "weight_percent": 12}, {"shift_eV": 0.111, "weight_percent": 87}]}, "next_valleys": [{"band": "conduction", "at": "L", "from_the_edge_when_undoped_eV": 0.421, "change_eV": -0.003}], "free_holes": {"with_the_dopant": {"fermi_level_below_the_valence_edge_eV": 0.181, "fermi_level_below_the_conduction_edge_eV": 0.869, "optical_mass_in_electron_masses": 0.312, "unscreened_plasma_energy_eV": 1.27}, "undoped_in_a_uniform_background": {"gap_change_eV": 0.008, "fermi_level_below_the_valence_edge_eV": 0.19, "optical_mass_in_electron_masses": 0.292, "unscreened_plasma_energy_eV": 1.32}, "undoped_with_rigid_bands": {"fermi_level_below_the_valence_edge_eV": 0.19, "optical_mass_in_electron_masses": 0.292, "unscreened_plasma_energy_eV": 1.32, "states_at_the_fermi_level_per_eV_cm3": 3e+21}, "rigid_bands'_change_with_spin_orbit_coupling": {"fermi_level's_depth_eV": 0.053, "optical_mass_percent": 15}}, "band_at_the_fermi_surface": {"slope_over_the_undoped_band's": 0.93, "at_each_pair_of_k_points": [0.94, 0.94, 0.93, 0.93], "with_only_the_seven_nearest_put_down_to_the_array": 0.93, "with_the_array's_own_slowing": 0.86, "weight_kept_percent": 81, "on_the_dopant_percent": 5.2, "mostly_in_its_shell": "p", "on_the_replaced_atom_when_undoped_percent": 0.6}}, "TASK, a meta-GGA made for band gaps": {"k_mesh": "5×5×5, through Γ", "spin": "It was run without spin.", "outcome": "Each dopant gives 1 free hole to the host's valence band, or 3.7×10²⁰ cm⁻³.", "undoped_gap_eV": 1.105, "gap_change_eV": -0.092, "conduction_edge": {"shift_eV": 0.027, "weight_kept_percent": 98, "on_the_dopant_percent": 0.4}, "valence_edge": {"shift_eV": 0.118, "weight_kept_percent": 88, "on_the_dopant_percent": 4.1, "split_between": [{"shift_eV": -0.528, "weight_percent": 11}, {"shift_eV": 0.118, "weight_percent": 88}]}, "next_valleys": [{"band": "conduction", "at": "L", "from_the_edge_when_undoped_eV": 0.541, "change_eV": -0.006}], "free_holes": {"with_the_dopant": {"fermi_level_below_the_valence_edge_eV": 0.201, "fermi_level_below_the_conduction_edge_eV": 1.214, "optical_mass_in_electron_masses": 0.287, "unscreened_plasma_energy_eV": 1.33}, "undoped_in_a_uniform_background": {"gap_change_eV": 0.009, "fermi_level_below_the_valence_edge_eV": 0.213, "optical_mass_in_electron_masses": 0.267, "unscreened_plasma_energy_eV": 1.37}, "undoped_with_rigid_bands": {"fermi_level_below_the_valence_edge_eV": 0.213, "optical_mass_in_electron_masses": 0.267, "unscreened_plasma_energy_eV": 1.38, "states_at_the_fermi_level_per_eV_cm3": 2.7e+21}}, "band_at_the_fermi_surface": {"slope_over_the_undoped_band's": 0.93, "at_each_pair_of_k_points": [0.93, 0.93, 0.93, 0.93], "with_only_the_seven_nearest_put_down_to_the_array": 0.93, "with_the_array's_own_slowing": 0.86, "weight_kept_percent": 81, "on_the_dopant_percent": 5.1, "mostly_in_its_shell": "p", "on_the_replaced_atom_when_undoped_percent": 0.6}}, "LAK, a meta-GGA made for gaps and bonding": {"k_mesh": "5×5×5, through Γ", "spin": "It was run without spin.", "outcome": "Each dopant gives 1 free hole to the host's valence band, or 3.7×10²⁰ cm⁻³.", "undoped_gap_eV": 1.111, "gap_change_eV": -0.106, "conduction_edge": {"shift_eV": 0.025, "weight_kept_percent": 99, "on_the_dopant_percent": 0.5}, "valence_edge": {"shift_eV": 0.132, "weight_kept_percent": 83, "on_the_dopant_percent": 5.5, "split_between": [{"shift_eV": -0.419, "weight_percent": 15}, {"shift_eV": 0.132, "weight_percent": 83}]}, "next_valleys": [{"band": "conduction", "at": "L", "from_the_edge_when_undoped_eV": 0.451, "change_eV": -0.004}], "free_holes": {"with_the_dopant": {"fermi_level_below_the_valence_edge_eV": 0.172, "fermi_level_below_the_conduction_edge_eV": 1.177, "optical_mass_in_electron_masses": 0.34, "unscreened_plasma_energy_eV": 1.22}, "undoped_in_a_uniform_background": {"gap_change_eV": 0.007, "fermi_level_below_the_valence_edge_eV": 0.187, "optical_mass_in_electron_masses": 0.307, "unscreened_plasma_energy_eV": 1.28}, "undoped_with_rigid_bands": {"fermi_level_below_the_valence_edge_eV": 0.187, "optical_mass_in_electron_masses": 0.307, "unscreened_plasma_energy_eV": 1.28, "states_at_the_fermi_level_per_eV_cm3": 3.1e+21}}, "band_at_the_fermi_surface": {"slope_over_the_undoped_band's": 0.9, "at_each_pair_of_k_points": [0.91, 0.9, 0.9, 0.9], "with_only_the_seven_nearest_put_down_to_the_array": 0.9, "with_the_array's_own_slowing": 0.81, "weight_kept_percent": 75, "on_the_dopant_percent": 6.7, "mostly_in_its_shell": "p", "on_the_replaced_atom_when_undoped_percent": 0.6}}, "no_result": {"HSE06": "It wasn't run in this cell."}, "agreement": "The methods agree on the number of free carriers. At the undoped lattice the gap narrows in r²SCAN, TASK and LAK. Against the rigid bands', the optical mass changes by no more than 8% in r²SCAN and TASK, and rises in LAK. That difference may be due to the correction for the array, rather than to the functionals."}, "run_times": ["PBEsol relaxation of a doped cell in VASP, 6 runs (64 atoms): 171 to 330 s each on 8 vCPUs (AMD EPYC, Intel Xeon).", "r²SCAN relaxation of a doped cell in VASP (64 atoms): 422 s on 16 vCPUs (AMD EPYC).", "r²SCAN relaxation of a doped cell in VASP, 2 runs (64 to 128 atoms): 905 to 1,102 s each on 32 vCPUs (AMD EPYC).", "r²SCAN bands of the doped cell in VASP (128 atoms): 1,571 s on 32 vCPUs (AMD EPYC).", "r²SCAN stress of the doped cell in VASP (128 atoms): 1,439 s on 32 vCPUs (AMD EPYC).", "r²SCAN stress of the undoped cell in VASP (128 atoms): 1,662 s on 32 vCPUs (AMD EPYC).", "r²SCAN bands of the undoped cell in VASP (128 atoms): 986 s on 32 vCPUs (AMD EPYC).", "r²SCAN bands of the undoped cell with carriers in a uniform background in VASP (128 atoms): 1,625 s on 32 vCPUs (AMD EPYC).", "TASK bands of the doped cell in VASP (128 atoms): 1,754 s on 32 vCPUs (AMD EPYC).", "TASK bands of the undoped cell in VASP (128 atoms): 1,532 s on 32 vCPUs (AMD EPYC).", "TASK bands of the undoped cell with carriers in a uniform background in VASP (128 atoms): 2,264 s on 32 vCPUs (AMD EPYC).", "LAK bands of the doped cell in VASP (128 atoms): 1,437 s on 32 vCPUs (AMD EPYC).", "LAK bands of the undoped cell in VASP (128 atoms): 1,574 s on 32 vCPUs (AMD EPYC).", "LAK bands of the undoped cell with carriers in a uniform background in VASP (128 atoms): 1,281 s on 32 vCPUs (AMD EPYC)."]}